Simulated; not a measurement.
{"formula": "CsCoPO4", "space_group": "P2_1/c", "property": "a calculation that gave no result", "of": {"calculation": "magnetocrystalline anisotropy", "settings": {"functional": "r2SCAN", "self-consistent": false}}, "method": {"name": "magnetocrystalline anisotropy, for the crystal as relaxed in r²SCAN+U (U = 2.3 eV on Co)", "program": "dft"}, "notes": ["The remaining notes are on the crystal's structure and ground state.", "In our tests on oxides, the gap in r²SCAN with a U missed measured ones by 0.5 eV on average, and was about as often too wide as too narrow.", "r²SCAN+U can choose the wrong magnetic order, or give one to a crystal that really has none."], "caution": "The crystal's structure or ground state is in some doubt; see the notes after the results.", "structure": {"cell": {"a": 9.29, "b": 5.476, "c": 18.521, "beta": 90.3}, "sites": [["Cs", "4e", 0.1894, 0.2115, 0.2502], ["Cs", "4e", 0.292, 0.2434, 0.4964], ["Co", "4e", 0.084, 0.747, 0.5884], ["Co", "4e", 0.4102, 0.7077, 0.3325], ["P", "4e", 0.0828, 0.7517, 0.4033], ["P", "4e", 0.407, 0.7092, 0.1541], ["O", "4e", -0.0123, 0.5491, 0.8677], ["O", "4e", 0.0414, 0.503, 0.3692], ["O", "4e", 0.0557, 0.7476, 0.4843], ["O", "4e", 0.2422, 0.6927, 0.8887], ["O", "4e", 0.2913, 0.6988, 0.6008], ["O", "4e", 0.3489, 0.7317, 0.2316], ["O", "4e", 0.4405, 0.0604, 0.6366], ["O", "4e", 0.4559, 0.1349, 0.8555]], "relaxed_in": "r²SCAN+U (U = 2.3 eV on Co)", "starting_structure": "a measured one from the Crystallography Open Database"}, "ground_state": {"method": "r²SCAN+U", "program": "dft", "energy_above_hull_meV_per_atom": 0, "magnetic_order": "ferrimagnetic", "kind_of_order_is_decided_in_this_method": false}, "notes_on_the_results": {"notes": ["The anisotropy is not settled, since the spins' response to spin–orbit coupling comes out unstable. An unstable response may be the method's fault, or the calculated collinear order may be no minimum.", "The remaining notes are on the crystal's structure and ground state.", "The magnetic order is undecided, since the lowest states are too close to rank with confidence.", "The gap depends on the order: in r²SCAN+U and on the same k-points, another state, with opposed spins and no net moment, has a gap that is 0.08 eV wider."]}, "run_times": {"this_calculation": ["r²SCAN single point with force-theorem magnetic anisotropy, stopped by an error, 2 runs (56 atoms, 18 k-points, spin-polarised): 11 to 18 min each on 16 vCPUs.", "r²SCAN single point with force-theorem magnetic anisotropy, stopped by an error (56 atoms, 18 k-points, spin-polarised): 9.4 min on 32 vCPUs (AMD EPYC).", "Together these used 13 vCPU-hours."]}}